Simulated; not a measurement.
{"series": "on Ru(0001), with a quarter layer of O in hcp hollows (2×2): RuL₂ dissociates at its bond to L", "what_changes": "the ligand L", "about": "These values are gathered from the members' own records, and the series may have further members that aren't given here. A pair of members is compared in the methods that have both. The methods disagree on it if two put it in opposite orders, each by more than any stated margin, and it's otherwise too close to tell if one is within that margin. Signs are counted likewise. A percentage is null where the mean size is within the margin. Agreement between methods doesn't show that they're right.", "quantities": [{"quantity": "the largest rise on the whole way from the reactants to the products, any desorption included, in eV", "methods_and_checks": ["Plane-wave PAW DFT on slabs in the DFT code, with no zero-point terms. A learned potential proposed the structures, r²SCAN+rVV10 converged them, and any other method is a single point on those. This sort of step missed our check against measurements. Against 10 barriers from the gas to the dissociation of H₂, CH₄ and NH₃ on elemental metals, derived from experiments, r²SCAN+rVV10 was off by 0.34 eV on average (55% of their mean size), and too low in 9. Of 24 differences over 0.3 eV between those cases, r²SCAN+rVV10 had the right sign in 24, and was off by 0.26 eV (35%) on average. Most of the references are for a rigid face, where ours relaxes. That of H₂ on Ru is on the way in from the gas, where ours is a later saddle. No precursor was checked. RPBE has no dispersion term, so can put a state that dispersion binds, as it does a large adsorbed molecule, far too high. The methods' agreement is therefore also counted without it."], "members": [{"member": "Cp", "note": "Its own record lists a doubt. One of its bonds parts where no saddle was located, so its value may be too low.", "r²SCAN+rVV10": 0.81, "rev-vdW-DF2": 0.88, "RPBE": 2.2}, {"member": "EtCp", "r²SCAN+rVV10": 1.07, "rev-vdW-DF2": 1.07, "RPBE": 2.21}], "agreement": {"margin": 0.03, "all methods but RPBE": {"on_each_member's_sign": {"agree": 2, "disagree": 0}, "on_each_pair's_order": {"agree": 1, "disagree": 0}}, "all methods": {"on_each_member's_sign": {"agree": 2, "disagree": 0}, "on_each_pair's_order": {"agree": 0, "disagree": 0, "too_close_to_tell": 1}}, "rev-vdW-DF2 against r²SCAN+rVV10": {"on_each_member's_sign": {"agree": 2, "disagree": 0}, "on_each_pair's_order": {"agree": 1, "disagree": 0}, "mean_difference": 0.035, "mean_absolute_difference_as_percent_of_the_mean_size": 3.7, "mean_absolute_difference_in_changes_between_members_as_percent_of_their_mean_size": 26.9}, "RPBE against r²SCAN+rVV10": {"on_each_member's_sign": {"agree": 2, "disagree": 0}, "on_each_pair's_order": {"agree": 0, "disagree": 0, "too_close_to_tell": 1}, "mean_difference": 1.27, "mean_absolute_difference_as_percent_of_the_mean_size": 134.6, "mean_absolute_difference_in_changes_between_members_as_percent_of_their_mean_size": 96.2}}}, {"quantity": "the adsorption energy, in eV", "methods_and_checks": ["Plane-wave PAW DFT on slabs in the DFT code, with no zero-point terms. A learned potential proposed the structures, r²SCAN+rVV10 converged them, and any other method is a single point on those. This sort of step missed our check against measurements. Against 10 barriers from the gas to the dissociation of H₂, CH₄ and NH₃ on elemental metals, derived from experiments, r²SCAN+rVV10 was off by 0.34 eV on average (55% of their mean size), and too low in 9. Of 24 differences over 0.3 eV between those cases, r²SCAN+rVV10 had the right sign in 24, and was off by 0.26 eV (35%) on average. Most of the references are for a rigid face, where ours relaxes. That of H₂ on Ru is on the way in from the gas, where ours is a later saddle. No precursor was checked. RPBE has no dispersion term, so can put a state that dispersion binds, as it does a large adsorbed molecule, far too high. The methods' agreement is therefore also counted without it."], "members": [{"member": "Cp", "note": "Its own record lists a doubt.", "r²SCAN+rVV10": -1.1, "rev-vdW-DF2": -0.87, "RPBE": 0.42}, {"member": "EtCp", "r²SCAN+rVV10": -1.56, "rev-vdW-DF2": -1.25, "RPBE": 0.52}], "agreement": {"margin": 0.03, "all methods but RPBE": {"on_each_member's_sign": {"agree": 2, "disagree": 0}, "on_each_pair's_order": {"agree": 1, "disagree": 0}}, "all methods": {"on_each_member's_sign": {"agree": 0, "disagree": 2}, "on_each_pair's_order": {"agree": 0, "disagree": 1}}, "rev-vdW-DF2 against r²SCAN+rVV10": {"on_each_member's_sign": {"agree": 2, "disagree": 0}, "on_each_pair's_order": {"agree": 1, "disagree": 0}, "mean_difference": 0.27, "mean_absolute_difference_as_percent_of_the_mean_size": 20.3, "mean_absolute_difference_in_changes_between_members_as_percent_of_their_mean_size": 17.4}, "RPBE against r²SCAN+rVV10": {"on_each_member's_sign": {"agree": 0, "disagree": 2}, "on_each_pair's_order": {"agree": 0, "disagree": 1}, "mean_difference": 1.8, "mean_absolute_difference_as_percent_of_the_mean_size": 135.3, "mean_absolute_difference_in_changes_between_members_as_percent_of_their_mean_size": 121.7}}}, {"quantity": "the reaction energy, in eV", "methods_and_checks": ["Plane-wave PAW DFT on slabs in the DFT code, with no zero-point terms. A learned potential proposed the structures, r²SCAN+rVV10 converged them, and any other method is a single point on those. This sort of step missed our check against measurements. Against 10 barriers from the gas to the dissociation of H₂, CH₄ and NH₃ on elemental metals, derived from experiments, r²SCAN+rVV10 was off by 0.34 eV on average (55% of their mean size), and too low in 9. Of 24 differences over 0.3 eV between those cases, r²SCAN+rVV10 had the right sign in 24, and was off by 0.26 eV (35%) on average. Most of the references are for a rigid face, where ours relaxes. That of H₂ on Ru is on the way in from the gas, where ours is a later saddle. No precursor was checked. RPBE has no dispersion term, so can put a state that dispersion binds, as it does a large adsorbed molecule, far too high. The methods' agreement is therefore also counted without it."], "members": [{"member": "Cp", "note": "Its own record lists a doubt.", "r²SCAN+rVV10": -2.25, "rev-vdW-DF2": -1.95, "RPBE": 0.47}, {"member": "EtCp", "r²SCAN+rVV10": -1.89, "rev-vdW-DF2": -1.47, "RPBE": 1.61}], "agreement": {"margin": 0.03, "all methods but RPBE": {"on_each_member's_sign": {"agree": 2, "disagree": 0}, "on_each_pair's_order": {"agree": 1, "disagree": 0}}, "all methods": {"on_each_member's_sign": {"agree": 0, "disagree": 2}, "on_each_pair's_order": {"agree": 1, "disagree": 0}}, "rev-vdW-DF2 against r²SCAN+rVV10": {"on_each_member's_sign": {"agree": 2, "disagree": 0}, "on_each_pair's_order": {"agree": 1, "disagree": 0}, "mean_difference": 0.36, "mean_absolute_difference_as_percent_of_the_mean_size": 17.4, "mean_absolute_difference_in_changes_between_members_as_percent_of_their_mean_size": 33.3}, "RPBE against r²SCAN+rVV10": {"on_each_member's_sign": {"agree": 0, "disagree": 2}, "on_each_pair's_order": {"agree": 1, "disagree": 0}, "mean_difference": 3.11, "mean_absolute_difference_as_percent_of_the_mean_size": 150.2, "mean_absolute_difference_in_changes_between_members_as_percent_of_their_mean_size": 216.7}}}]}